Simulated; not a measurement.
{"formula": "Co3Ni", "space_group": "P6_3/mmc", "property": "plasma frequency and Fermi velocity", "method": {"name": "r²SCAN", "program": "The DFT code and BoltzTraP2 26.3.1", "known_error": "In our tests on 28 metals, its plasma frequencies missed the measured ones by 13% in the median and were mostly too high, most of all in the magnets Fe and FeSn, at 1.7 and 2.6 times the measured."}, "notes": ["BoltzTraP2 interpolated the bands from 8613 irreducible k-points. The sums over the Fermi surface are at 300 K, without spin–orbit coupling. The plasma frequency is Drude's, unscreened. All electrons are taken to have one mean free path λ, which isn't calculated. Correlations that make electrons heavier are left out.", "These are the figures of the magnetic order that is given, and can change much with that order.", "The remaining notes are on the crystal's structure and ground state.", "r²SCAN can give a metal moments that are too large, or that the real one lacks, and can choose the wrong order."], "structure": {"cell": {"a": 4.948, "c": 3.999}, "sites": [["Co", "6h", 0.835, 0.67, 0.25], ["Ni", "2c", "1/3", "2/3", 0.25]], "relaxed_in": "r²SCAN", "starting_structure": "a calculated one from the Materials Project"}, "values": {"plasma_frequency_eV": 6.29, "rms_fermi_velocity_1e5_m_per_s": 5.77, "resistivity_times_mean_free_path_1e-16_ohm_m2": 9.64, "lowest_plasma_frequency_eV": 6.21, "highest_plasma_frequency_eV": 6.45, "resistivity_times_mean_free_path_along_best_axis_1e-16_ohm_m2": 7.75, "resistivity_times_mean_free_path_along_worst_axis_1e-16_ohm_m2": 11.0, "spin_polarisation_of_current_percent": 77}, "ground_state": {"method": "r²SCAN", "program": "dft", "energy_above_hull_meV_per_atom": 0, "magnetic_order": "ferromagnetic"}, "notes_on_the_results": {"notes": ["The plasma frequency is 6.21 eV in the ab plane and 6.45 along c, with a root mean square of 6.29.", "The resistivity times λ is 11.0 × 10⁻¹⁶ Ω m² in the ab plane and 7.75 along c, with a harmonic mean of 9.64.", "The mean plasma frequency is 5.92 eV for the majority spin and 2.14 eV for the minority spin, which add in squares. In these sums the two spins have 0.13 and 0.35 states per eV and atom, with root-mean-square velocities of 10.5 and 2.30 × 10⁵ m/s. With one relaxation time, the current's spin polarisation is 77%, in favour of the majority spin."]}, "run_times": {"this_property": ["r²SCAN single point with band energies, 38 runs (8 atoms, 1,300 k-points, spin-polarised): from 13 s (bands at 320 k-points) to 48 s (bands at 456 k-points) on 16 vCPUs, summing to 11 min.", "BoltzTraP2, band interpolation and Boltzmann transport, 4 runs (8 atoms): from 31 s (20 bands, 98 irreducible k-points) to 55 s (18 bands, 1,190 irreducible k-points) on 4 vCPUs (Intel Xeon), summing to 2.7 min.", "BoltzTraP2, band interpolation and Boltzmann transport, 2 runs (8 atoms): 1.9 min (20 bands, 3,192 irreducible k-points) and 8.1 min (18 bands, 8,613 irreducible k-points) on 32 vCPUs.", "Together these used 8.5 vCPU-hours."]}}